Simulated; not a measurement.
{"what": "Modifying a surface, as before an etch: added N, on bare Ag(100)", "coverage": "16 N atoms in the cell, which is 12.0 per nm², or 1 for each (1×1) cell of the unreconstructed face", "series": "The coverage changes, through 1, 4, 8, 12, 16 and 24 in the cell.", "method": "Plane-wave PAW DFT in our DFT code, with a smooth cutoff centred on 570 eV, a Γ-centred 3×3 mesh, a dipole correction, and Gaussian smearing of 0.2 eV, extrapolated to zero. Slabs and gases were relaxed in r²SCAN+rVV10. RPBE and rev-vdW-DF2 are single points on the r²SCAN+rVV10 structures and lattice, and of those only rev-vdW-DF2 has dispersion. The cell keeps the untreated lattice, so a modified layer can be strained. Energies have no zero-point, thermal or spin–orbit terms, and none is a barrier. Each slab's energy had a search for lower electronic states, spin-polarised ones included. Each gas is the lowest of a few shapes, in each functional's own lowest spin, which needn't be the measured ground state.", "starting_surface": "Ag₈₀, over 132.9 Å². The slab was cut from the bulk crystal, with 5 atomic layers. The lowest 2 are held at the bulk's places.", "search": "Basin hopping with short anneals, on the learned potentials PET-MAD-XS and PET-MAD-S (1.6), which have no spin, tried 23,808 structures, with the added atoms on the surface, in its bonds and beneath it. From the lowest, 400 more were tried on another learned potential. In at least one round the lowest there didn't count, as part of its layer had come off or stood too high. The lowest structures on like materials, at a lower coverage (repeated at other sites), at a neighbouring coverage (after a further search) and with other added elements were also tried here, first on a learned potential. The surface's own atoms could move, but none was added or lost. A structure didn't count if a molecule had come off, if two like added atoms had bonded, if one lay among the held atoms, or if it stood over 6 Å above the starting top. DFT calculated 20 of them and relaxed 6, with PET-MAD-S choosing the optimiser's steps. DFT ranked them without spin, apart from the few that had a search for lower states. The lowest in this cell needn't be the real surface's form, nor one that it can reach.", "known_errors": "This kind's check against measurements passed for structures, and missed for energies and levels. In r²SCAN+rVV10, 25 bond lengths of adatoms on metals, Si and Ge were off by a mean 1.3% (0.03 Å), and the commonest site was right in all 30 layers, though for I on Ni(100) the lowest structure was a rebuilt one, and not the measured overlayer. It overbound H, O, Cl and I on metals by a mean 12% of the bond to the free atom (0.41 eV in 14 cases, against a mark of 8%), and by 28% in the four with a halogen. On those 14, rev-vdW-DF2 erred by 12% and RPBE by 5%. They take the lowest calculated coverage, which can be below the measured one. In r²SCAN+rVV10, eight changes of a work function, ionisation energy or electron affinity were off by a mean 38% (0.51 eV, against a mark of 25%), and 11 of 12 measured signs were right. The largest error was 87% (2.6 eV), for O on diamond, where the search found a rebuilt layer that the real surface needn't have. Against nine measured enthalpies of reactions among main-group gases, the bare electronic energies were off by a mean 2% (0.16 eV) in r²SCAN+rVV10, 8% in RPBE, 5% in rev-vdW-DF2 and 2% in HSE06. Against four of tungsten's fluorides, which also lack spin–orbit coupling, r²SCAN+rVV10 overbound by a mean 7% (0.9 eV). Removal energies haven't been checked against measurements, and aren't etch rates. They can jump by several eV between coverages, with how well the hole heals. Of about 1,600 whose remaining atoms another calculation also reached, a fifth were over 10% lower with the rest in its lowest known form. RPBE's removal energies can be far below the others'. In one test each on Si, TiN and HfO₂, relaxing the slabs in RPBE at its own volume raised them by 1, 5 and 19% (up to 0.65 eV), which closed under a fifth of that difference. A second search, twice as hard and from another seed, ended over 0.05 eV a cell above or below the first in 3 of 78 plain overlayers, and in 33 of 76 rebuilt layers. Those 33 differed by a median 3% of the mean reaction energy (0.04 eV), and four by over 10%. On the same structures and one k-point, VASP differed from our DFT code by a mean 0.7% in both 173 reaction energies (0.01 eV) and 100 removal energies (0.03 eV). Lower structures can still have been missed. A rebuilt layer's shift of levels depends on the structure that its search ended in, which all the methods share. In 76 such layers a second search moved it by a mean 22% (0.24 eV) in r²SCAN+rVV10, and by up to 2 eV, with a change of sign. It moved 78 plain overlayers' shifts by a mean 4%, and seven of those by 0.05 to 0.5 eV.", "doubts": ["Some of these results are doubtful; see the notes after them."], "lowest_structure_in_r²SCAN+rVV10": "Back bonds broken in the cell: 6. Added atoms that lie beneath a neighbour: 8. Atoms other than H, N, O, S and halogens that lie over 1.2 Å from the starting places that they best match: 2 Ag (up to 1.2 Å).", "reaction_energies_eV (negative is downhill)": [{"reaction": "1/2 N₂(g) → N(surface)", "mean_from_the_starting_surface": {"r²SCAN+rVV10": 2.32, "RPBE": 2.89, "rev-vdW-DF2": 2.4}, "methods_on_its_sign": "they agree", "mean_from_12_to_16_in_the_cell": {"r²SCAN+rVV10": 2.9, "RPBE": 3.3, "rev-vdW-DF2": 2.92}}, {"reaction": "N(g) → N(surface)", "mean_from_the_starting_surface": {"r²SCAN+rVV10": -2.47, "RPBE": -2.17, "rev-vdW-DF2": -2.75}, "methods_on_its_sign": "they agree"}, {"reaction": "NH₃(g) → N(surface) + 3/2 H₂(g)", "mean_from_the_starting_surface": {"r²SCAN+rVV10": 3.32, "RPBE": 3.69, "rev-vdW-DF2": 3.24}, "methods_on_its_sign": "they agree"}], "taking_off_an_atom": {"about": "The energy to take one atom of the surface into the gas, alone or with ligands from within 5 Å. PET-MAD-S ranked up to 12 unlike atoms that have enough within that reach, mostly with only their own and the nearest others, and DFT relaxed what the easiest of those left behind. That had no further search, so each value is an upper bound on its reaction's energy in this cell. A lone atom was taken from a modified site. Bonds and moves are net changes, since a like atom can drop into the hole. Only these products were tried.", "from_this_surface": [{"leaves_as": "Ag(g)", "its_unpaired_electrons_in_r²SCAN+rVV10": 1, "energy_eV": {"r²SCAN+rVV10": 3.55, "RPBE": 2.72, "rev-vdW-DF2": 3.16}, "methods_on_the_sign": "they agree", "bonds_cut": {"Ag–Ag": 7, "Ag–N": 2}, "net_bonds_gained_by_the_rest": {"Ag–N": 2, "Ag–Ag": 6}, "atoms_tried": 5, "largest_move_of_the_rest_Å": 0.86}], "from_the_starting_surface": [{"leaves_as": "Ag(g)", "its_unpaired_electrons_in_r²SCAN+rVV10": 1, "energy_eV": {"r²SCAN+rVV10": 3.69, "RPBE": 2.36, "rev-vdW-DF2": 3.23}, "methods_on_the_sign": "they agree", "bonds_cut": {"Ag–Ag": 8}, "atoms_tried": 1, "largest_move_of_the_rest_Å": 0.04}]}, "the_modified_layer": {"about": "All in r²SCAN+rVV10, as means over each group. For the surface's own atoms, two numbers are the values before and after the modification. Bonds are judged by distance. A back bond joins two of the starting surface's atoms, other than H and terminal groups, and counts as broken once it's 25% longer or another atom has gone into it. ICOHP (more negative for a stronger covalent bond, and not a bond energy) and the bond order ICOBI come from our DFT code's own, still provisional projection, and compare only between bonds of the same elements. Bader's charges are left out where their basins are in doubt. Löwdin's depend on the projection, and show only trends.", "added_atoms": [{"atoms": "8 N, bonded to 5 Ag", "height_over_those_Å": 0.42, "Bader_charge_e": -1.07, "Löwdin_charge_e": -1.17, "N–Ag": {"length_Å": 2.079, "range_Å": [2.04, 2.25], "ICOHP_eV": -2.66, "ICOBI": 0.39}}, {"atoms": "5 N, bonded to 6 Ag, with at least one of those over 0.6 Å above it", "height_over_those_Å": -0.03, "Bader_charge_e": -1.07, "Löwdin_charge_e": -1.19, "N–Ag": {"length_Å": 2.141, "range_Å": [2.05, 2.37], "ICOHP_eV": -2.19, "ICOBI": 0.3}}, {"atoms": "3 N, bonded to 5 Ag, with at least one of those over 0.6 Å above it", "height_over_those_Å": 0.2, "Bader_charge_e": -1.03, "Löwdin_charge_e": -1.17, "N–Ag": {"length_Å": 2.124, "range_Å": [2.05, 2.25], "ICOHP_eV": -2.37, "ICOBI": 0.34}}], "lowest_and_highest_added_atom_over_the_starting_top_Å": [-3.81, 1.3], "mean_distance_to_the_nearest_like_added_atom_Å": {"N": 4.05}, "the_surface's_atoms": [{"atoms": "5 Ag, bonded to 1 N of the added atoms", "rise_Å": 0.0, "Bader_charge_e": [0.02, 0.15], "change_of_Löwdin_charge_e": 0.14, "back_bonds_an_atom": {"before": 12.0, "kept": 12.0}, "kept_back_bonds": {"to": "Ag", "length_Å": [2.883, 2.977], "ICOHP_eV": [-0.58, -0.49], "ICOBI": [0.084, 0.074]}}, {"atoms": "40 Ag, bonded to 2 N of the added atoms", "rise_Å": 0.59, "Bader_charge_e": [0.0, 0.37], "change_of_Löwdin_charge_e": 0.4, "back_bonds_an_atom": {"before": 10.4, "kept": 10.2, "broken": 0.2}, "kept_back_bonds": {"to": "Ag", "length_Å": [2.878, 2.992], "ICOHP_eV": [-0.62, -0.35], "ICOBI": [0.091, 0.048]}}], "broken_back_bonds_in_the_cell": 6}, "levels_eV": {"work_function_before_and_after": {"r²SCAN+rVV10": [4.28, 4.33], "RPBE": [4.05, 4.08], "rev-vdW-DF2": [4.53, 4.58]}, "its_change": {"r²SCAN+rVV10": 0.05, "RPBE": 0.03, "rev-vdW-DF2": 0.05}}, "other_structures": {"others_that_r²SCAN+rVV10_relaxed_to_within_0.01_to_0.2_eV_a_cell": 0}, "structure": {"about": "Relaxed in r²SCAN+rVV10, in Cartesian Å, and without its 16 deepest atoms.", "cell": [[11.53, 0.0, 0.0], [0.0, 11.53, 0.0], [0.0, 0.0, 28.0]], "added": ["N 11.53 2.86 11.42", "N 2.90 5.80 11.36", "N 8.63 5.80 11.35", "N 8.64 0.01 10.77", "N 2.89 0.01 10.77", "N 5.76 2.91 10.65", "N 11.53 8.64 10.65", "N 5.76 8.64 10.62", "N 11.53 3.15 7.18", "N 2.79 5.68 7.05", "N 8.74 5.68 7.05", "N 8.73 0.08 6.40", "N 2.80 0.08 6.40", "N 5.77 2.94 6.32", "N 5.77 8.58 6.31", "N 11.53 8.60 6.31"], "others": ["Ag 1.45 4.33 11.34", "Ag 10.08 4.33 11.34", "Ag 10.08 1.43 11.11", "Ag 1.45 1.43 11.11", "Ag 1.45 7.23 11.03", "Ag 10.08 7.23 11.03", "Ag 4.33 4.34 11.01", "Ag 7.20 4.34 11.01", "Ag 4.33 7.23 11.01", "Ag 7.20 7.23 11.01", "Ag 7.20 10.09 10.76", "Ag 4.33 10.09 10.76", "Ag 7.20 1.45 10.73", "Ag 4.33 1.45 10.73", "Ag 10.09 10.09 10.72", "Ag 1.44 10.09 10.72", "Ag 11.53 2.99 9.22", "Ag 2.83 5.74 9.11", "Ag 8.70 5.74 9.11", "Ag 11.53 5.75 8.91", "Ag 8.71 2.95 8.82", "Ag 2.82 2.95 8.82", "Ag 5.76 5.77 8.79", "Ag 11.53 0.10 8.72", "Ag 8.65 8.62 8.66", "Ag 2.88 8.62 8.66", "Ag 8.66 0.03 8.60", "Ag 2.87 0.03 8.60", "Ag 5.76 0.00 8.55", "Ag 5.77 2.92 8.53", "Ag 11.53 8.63 8.52", "Ag 5.76 8.63 8.50", "Ag 10.14 1.63 6.68", "Ag 1.39 1.63 6.68", "Ag 4.26 7.12 6.53", "Ag 7.27 7.12 6.53", "Ag 4.25 4.34 6.49", "Ag 7.28 4.34 6.49", "Ag 1.44 7.12 6.48", "Ag 10.09 7.12 6.48", "Ag 7.24 10.09 6.37", "Ag 4.29 10.09 6.37", "Ag 1.42 10.10 6.34", "Ag 10.11 10.10 6.34", "Ag 4.31 1.47 6.32", "Ag 7.22 1.47 6.32", "Ag 1.44 4.32 5.90", "Ag 10.09 4.32 5.90", "Ag 2.88 2.88 4.04", "Ag 2.88 5.77 4.04", "Ag 2.88 8.65 4.04", "Ag 2.88 0.00 4.04", "Ag 5.77 2.88 4.04", "Ag 5.77 5.77 4.04", "Ag 5.77 8.65 4.04", "Ag 5.77 0.00 4.04", "Ag 8.65 2.88 4.04", "Ag 8.65 5.77 4.04", "Ag 8.65 8.65 4.04", "Ag 8.65 0.00 4.04", "Ag 0.00 2.88 4.04", "Ag 0.00 5.77 4.04", "Ag 0.00 8.65 4.04", "Ag 0.00 0.00 4.04"]}, "notes_on_the_results": {"doubts": ["An added atom is bonded to a held one, so the slab is thin for this layer."]}, "run_times": ["r²SCAN+rVV10 relaxation of the starting surface in our DFT code, with other functionals' single points (80 atoms): 1,541 s on 16 vCPUs (AMD EPYC).", "r²SCAN+rVV10 relaxations of a gas in our DFT code, with other functionals' single points, 5 runs (1 to 4 atoms): 29 to 352 s each on 8 vCPUs (AMD EPYC, Intel Xeon).", "relaxations with the treatment undone, on the learned potential PET-MAD-S (1.6): 24 s on 32 vCPUs (Intel Xeon Platinum 8259CL).", "r²SCAN+rVV10 relaxations of the surfaces that products leave behind, in our DFT code, with other functionals' single points, 2 runs (79 to 95 atoms): 731 to 2,567 s each on 32 vCPUs (AMD EPYC, AMD EPYC 9755).", "basin hopping on the learned potentials PET-MAD-XS and PET-MAD-S (1.6), 3 runs (96 atoms): 1,704 to 2,236 s each on 16 vCPUs (AMD EPYC, Intel Xeon).", "random changes to structures, with no calculation, 2 runs: 6 to 9 s each on 4 vCPUs (AMD EPYC).", "relaxations with a learned potential, and not DFT, 6 runs (96 atoms): 1 to 38 s each on one shared H100.", "r²SCAN+rVV10 relaxations of a coverage's candidates in our DFT code, with other functionals' single points (96 atoms): 4,696 s on 32 vCPUs (Intel Xeon 6975P-C)."]}